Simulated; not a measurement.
{"formula": "Ba4PNI2", "space_group": "P2/m", "property": "band gap", "method": {"name": "HSE06, without phonons or spin–orbit coupling, but for the values that name the coupling", "program": "dft", "known_error": "In our tests on 150 semiconductors to which it gave 1 to 4 eV, HSE06 missed the measured gap by 0.3 eV on average, and was up to about 1 eV too narrow in ionic ones."}, "notes": ["The change that spin–orbit coupling makes to the gap is from HSE06 made self-consistent with it.", "Coordinates of k are in the reciprocal axes of the conventional cell."], "values": {"band_gap_eV": 1.77, "gap_type": "direct", "valence_top_at": "Γ", "conduction_bottom_at": "Γ", "least_direct_gap_eV": 1.77, "band_gap_with_spin_orbit_eV": 1.74, "least_direct_gap_with_spin_orbit_eV": 1.74}, "structure": {"cell": {"a": 7.698, "b": 4.468, "c": 8.699, "beta": 107.55}, "sites": [["Ba", "2m", 0.2892, 0, 0.8153], ["Ba", "2n", 0.2609, 0.5, 0.1874], ["P", "1a", 0, 0, 0], ["N", "1e", 0.5, 0.5, 0], ["I", "1f", 0, 0.5, 0.5], ["I", "1g", 0.5, 0, 0.5]], "relaxed_in": "r²SCAN+rVV10", "starting_structure": "a calculated one from the Alexandria database"}, "ground_state": {"method": "r²SCAN+rVV10", "program": "dft", "energy_above_hull_meV_per_atom": 46, "band_gap_eV": 1.17, "band_gap_with_spin_orbit_eV": 1.16, "magnetic_order": "none"}, "notes_on_the_results": {"notes": ["The valence bands are as high at the zone-boundary point k = (0.5, 0.5, −0.5), to within 0.01 eV."]}, "run_times": {"this_property": ["HSE06 single point with band energies, 2 runs (8 atoms): 6 s (18 k-points, bands at 1 k-point) and 25 s (48 k-points, bands at 4 k-points) on 16 vCPUs.", "HSE06+SOC single point with band energies (8 atoms, 18 k-points, bands at 1 k-point): 54 s on 16 vCPUs (Intel Xeon).", "Together these used 23 vCPU-minutes."]}}